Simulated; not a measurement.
{"formula": "PtO2", "space_group": "Pnnm", "property": "point defect", "of": {"defect": "O vacancy"}, "method": {"name": "DD-RSH-CAM supercell at one k-point, with the atoms held where r²SCAN left them after a search in PBEsol, and corrected for its size", "program": "VASP 6.6.1, with our DFT code for the band gap and the permittivities, and pydefect 0.10.1 for the correction", "known_error": "Seven anion vacancies' levels were 0.2 eV from measured ones on average."}, "notes": ["Charges from +2 to −2 were calculated, in a supercell of 78 atoms whose images lie 9.6 Å apart. There, at one mean-value k-point, away from Γ, VASP relaxed twelve defect structures with PBEsol, and then, with r²SCAN, the best at each charge that the defect held. A relaxation stops, often at its first step in the second functional, once it is predicted to gain under 4 meV more in the first or 8 meV in the second, and that gain is counted. One that runs out of steps may have up to 50 meV left. The size correction (after Kumagai and Oba) uses a static permittivity of 14.7 to 15.2 by axis.", "VASP then ran DD-RSH-CAM on four of the defect's structures and on the perfect cell, with the atoms held. Those are the states that were stable in r²SCAN or might become so, and the hybrid hasn't tested any other charge. The valence-band top is the perfect cell's highest level, moved by r²SCAN's step from its k-point to the true top, and the gap of 2.0 eV is DD-RSH-CAM's by our DFT code. These values leave out spin–orbit coupling, which hardly changes the ground state's gap. DD-RSH-CAM's share of exact exchange falls from 100% at short range to 7% at long range, which is the inverse of the crystal's electronic permittivity, and is half way between at 0.3 Å. Where a band edge is made of d levels whose shell isn't full, DD-RSH-CAM's gap can be far too wide: by 1 to 3 eV in the monoxides from MnO to NiO (Liu et al., 2020, J. Phys.: Condens. Matter 32, 015502). In our tests it is 0.7 eV too wide in TiO₂, whose shell is empty, and in LiCoO₂, whose cobalt has no moment, it is 6.5 eV where HSE06 gives 4.2.", "This method has missed carriers that trap themselves on low-spin Co in its oxides, so it may miss one on Pt here, and a level near a band edge may in truth be deeper.", "Each charge's spin was chosen in PBEsol, at a k-point that splits degenerate levels, so a higher one may be the true one.", "The remaining notes are on the crystal's structure and ground state.", "The measured crystal that matches it was made under high pressure, and may be only metastable at normal pressure."], "caution": "Some of these results are doubtful; see the notes after them.", "structure": {"cell": {"a": 4.53, "b": 4.51, "c": 3.147}, "sites": [["Pt", "2a", 0, 0, 0], ["O", "4g", 0.2621, 0.3578, 0]], "relaxed_in": "r²SCAN", "starting_structure": "a measured one from the Crystallography Open Database"}, "values": {"host_band_gap_eV": 2.02, "stable_charges": [1, 0, -1], "further_charges_may_be_stable": true, "transition_levels": [{"charges": "+1/0", "above_valence_band_eV": 0.25, "below_conduction_band_eV": 1.78}, {"charges": "0/-1", "above_valence_band_eV": null, "below_conduction_band_eV": null}]}, "ground_state": {"method": "r²SCAN", "program": "our DFT code", "energy_above_hull_meV_per_atom": 0, "magnetic_order": "none"}, "notes_on_the_results": {"notes": ["A carrier that is widely spread in r²SCAN isn't shown to be localised in the hybrid. In so small a cell its exchange with itself and the size correction then make its level too deep, so that isn't settled.", "A charge of −2 isn't counted, since its last carriers may belong to the host, and stay near the defect only in so small a cell. But it may be a real state of the defect.", "As the Fermi level rises through the gap, the defect's charge seems to go from +1 to 0, then −1, then −2. (+1/0) lies 0.25 eV above the valence-band top and 1.78 eV below the conduction-band bottom. (0/−1) isn't settled, and came out 1.24 eV above the valence-band top and 0.79 eV below the conduction-band bottom. (−1/−2) isn't settled, and came out 1.72 eV above the valence-band top and 0.30 eV below the conduction-band bottom.", "Counting from the valence-band top, the study from r²SCAN's energies, in HSE06's gap of 2.0 eV, has (+1/0) at 0.77 eV; (0/−1) at 1.83 eV. That puts (+1/0) 1.27 eV and (0/−1) 0.21 eV below HSE06's conduction-band bottom. Not all of that study's levels are settled.", "At a charge of +1, with one unpaired electron and 59% of the atoms' spin on one O and two Pt, its 3 nearest Pt (at first 2.01 Å away) move about 0.05 Å inwards. At a charge of 0, its 3 nearest Pt (at first 2.01 Å away) move about 0.1 Å inwards. At a charge of −1, with one unpaired electron and 62% of the atoms' spin on three Pt, its 3 nearest Pt (at first 2.01 Å away) move about 0.1 Å inwards. At a charge of −2, with two unpaired electrons and 64% of the atoms' spin on three Pt, its 3 nearest Pt (at first 2.01 Å away) move about 0.15 Å inwards.", "At a charge of +1, DD-RSH-CAM leaves a force of 1.0 eV/Å, net of any in the perfect cell, on an atom, so that state might gain up to some tenths of an eV by relaxing.", "The remaining notes are on the crystal's structure and ground state.", "In our tests on compounds of Rh, Ir, Pd, Pt or Au with oxygen or a halogen, so narrow a gap in r²SCAN was typically 45 to 65% narrower than HSE06's, which may itself be too wide."]}, "run_times": {"this_property": ["Our DFT code, r²SCAN DFPT permittivity and Born charges with their ground state (6 atoms, 350 k-points, further k-points of its own for the field's response): 16 s on 16 vCPUs (AMD EPYC).", "Our DFT code, RPA@r²SCAN dielectric matrix at one q-point with its ground state (6 atoms, 8 k-points, 577 empty bands, 150 eV screening cutoff): 11 s on 4 vCPUs (AMD EPYC).", "Our DFT code, DD-RSH-CAM single point (6 atoms, 250 k-points): 21 s on 16 vCPUs (AMD EPYC).", "Our DFT code, DD-RSH-CAM's screened stand-in single point with band energies (6 atoms, 250 k-points, bands at 10 k-points): 75 s on 16 vCPUs (AMD EPYC).", "Our DFT code, r²SCAN single point (6 atoms, 175 k-points): 6 s on 4 vCPUs (AMD EPYC).", "Our DFT code, HSE06 single point with band energies (6 atoms, 250 k-points, bands at 10 k-points): 53 s on 16 vCPUs (AMD EPYC).", "Our DFT code, r²SCAN single point with band energies (6 atoms, 441 k-points, bands at 4 k-points): 6 s on 4 vCPUs (AMD EPYC).", "Our DFT code, r²SCAN DFPT Γ-point phonons, permittivity and Born charges with their ground state (6 atoms, 350 k-points, further k-points of its own for the field's response): 16 s on 16 vCPUs (AMD EPYC).", "pydefect, finite-size charge corrections, 16 runs: 2 to 3 s each on 4 vCPUs, summing to 39 s.", "Its runs, timed or not, include those on the perfect crystal, and the semilocal search for the defect's structures."]}}